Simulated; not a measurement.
{"formula": "CsCuHfSe2S", "space_group": "Cmcm", "property": "Bader charges", "method": {"name": "r²SCAN+rVV10, with Bader's analysis of the density", "program": "our DFT code", "known_error": "In our tests on over 100 crystals, our DFT code's and VASP's mean charges of an element differed by 0.01 e in the median, and by about 0.3 e at most, in perchlorates, where our DFT code's match a calculation with all the electrons."}, "notes": ["A Bader charge is not an oxidation state: in a salt it's usually smaller, and in an alloy it also counts how the atoms share the space.", "Our own script averages the atoms' charges, and gives any maximum of the density on a bond between two like atoms of a non-metal or metalloid to those atoms.", "The values leave out spin–orbit coupling.", "The remaining notes are on the crystal's structure and ground state.", "r²SCAN+rVV10 puts Cu's and Ag's filled d levels too high, so such a compound's gap is typically 0.6 to 1.1 eV too narrow, and can close."], "values": {"mean_charges_e": {"Cs": 0.8, "Cu": 0.4, "Hf": 2.13, "Se": -1.09, "S": -1.15}, "mean_basin_volumes_Å3": {"Cs": 34.1, "Cu": 13.1, "Hf": 12.9, "Se": 32.2, "S": 24.5}}, "structure": {"cell": {"a": 3.836, "b": 15.682, "c": 9.915}, "sites": [["Cs", "4c", 0, 0.2624, 0.25], ["Cu", "4c", 0, 0.5329, 0.25], ["Hf", "4a", 0, 0, 0], ["Se", "8f", 0, 0.3837, 0.5473], ["S", "4c", 0, 0.9501, 0.25]], "relaxed_in": "r²SCAN+rVV10", "starting_structure": "a calculated one from the Open Quantum Materials Database"}, "ground_state": {"method": "r²SCAN+rVV10", "program": "our DFT code", "energy_above_hull_meV_per_atom": 0, "magnetic_order": "none"}, "run_times": {"this_property": ["Our DFT code, r²SCAN+rVV10 single point with Bader charges (12 atoms, 144 k-points): 50 s on 4 vCPUs (Intel Xeon)."]}}